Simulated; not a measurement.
{"formula": "GdNpPO", "space_group": "Pmc2_1", "property": "band gap", "method": {"name": "HSE06, without phonons or spin–orbit coupling", "program": "dft", "known_error": "We have no test on such magnets, and in our tests on four magnetic dioxides of actinides HSE06 missed the measured gap by 0.3 eV on average."}, "notes": ["Whether the gap is direct is judged in the zone of the magnetic cell, which is twice as large as the crystal's primitive cell and folds its bands.", "Spin–orbit coupling, which is left out, splits the 5f bands of neptunium, and may change this gap markedly.", "HSE06 with spin–orbit coupling isn't set up here for magnets.", "The remaining notes are on the crystal's structure and ground state.", "A partly filled 5f shell has several states in r²SCAN, and a calculation can end in one that is up to 0.1 eV per atom above the lowest, with another gap and another ranking of the magnetic orders.", "The ground state's moments on neptunium are the spins alone, without the orbital moments that spin–orbit coupling brings. The real moments on neptunium, and their order, may be quite different, or they may vanish.", "r²SCAN puts the filled 5f levels of neptunium too high and the empty ones too low, so the real gap may be much wider than r²SCAN's.", "The ground state's two gaps alone don't show whether spin–orbit coupling has inverted the bands.", "r²SCAN can choose the wrong magnetic order, or give one to a crystal that really has none."], "caution": "The crystal's structure or ground state is in some doubt; see the notes after the results.", "values": {"band_gap_eV": 0.42, "gap_type": "direct", "least_direct_gap_eV": 0.42, "band_gap_with_spin_orbit_eV": null}, "structure": {"cell": {"a": 4.194, "b": 7.749, "c": 5.779}, "sites": [["Gd", "2a", 0, 0.1221, 0], ["Np", "2b", 0.5, 0.298, 0.4539], ["P", "2b", 0.5, 0.3438, 0.9529], ["O", "2a", 0, 0.1691, 0.3929]], "relaxed_in": "r²SCAN", "starting_structure": "a calculated one from the Open Quantum Materials Database"}, "ground_state": {"method": "r²SCAN", "program": "dft", "energy_above_hull_meV_per_atom": 277, "band_gap_eV": 0.16, "band_gap_with_spin_orbit_eV": 0.07, "magnetic_order": "antiferromagnetic"}, "notes_on_the_results": {"notes": ["The remaining notes are on the crystal's structure and ground state.", "In its magnetic order, a distortion shifts atoms by up to 0.02 Å, which is averaged out in the structure that is given."]}, "run_times": {"this_property": ["HSE06 single point with band energies, 3 runs (16 atoms, 24 k-points, bands at 5 k-points, spin-polarised): 12 to 19 min each on 16 vCPUs (Intel Xeon), summing to 44 min.", "PBEsol+U single point, 2 runs (16 atoms, 9 k-points, spin-polarised): 36 s to 2.0 min each on 4 vCPUs (Intel Xeon).", "PBEsol+U search for the lowest filling of the orbitals (16 atoms, 9 k-points, spin-polarised, light settings): 4.0 min on 4 vCPUs (Intel Xeon).", "Together these used 12 vCPU-hours."]}}